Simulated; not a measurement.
{"formula": "KLi4TlBi2", "space_group": "P4/mmm", "property": "band gap", "method": {"name": "HSE06, without phonons or spin–orbit coupling, but for the values that name the coupling", "program": "dft", "known_error": "In our tests on 27 semiconductors to which it gave under 1 eV, HSE06 missed the measured gap by 0.2 eV on average."}, "notes": ["The change that spin–orbit coupling makes to the gap is from HSE06 made self-consistent with it.", "In our tests on 16 gaps under 4 eV, HSE06 with the coupling was 0.2 eV narrower than measured on average, and it can be 1 eV narrower in an ionic crystal."], "caution": "Some of these results are doubtful; see the notes after them.", "values": {"band_gap_eV": 0.24, "gap_type": "indirect", "valence_top_at": "A", "conduction_bottom_at": "R", "least_direct_gap_eV": 0.34, "least_direct_gap_at": "R", "band_gap_with_spin_orbit_eV": 0.0}, "structure": {"cell": {"a": 5.123, "c": 7.265}, "sites": [["K", "1a", 0, 0, 0], ["Li", "4i", 0, 0.5, 0.2652], ["Tl", "1d", 0.5, 0.5, 0.5], ["Bi", "1b", 0, 0, 0.5], ["Bi", "1c", 0.5, 0.5, 0]], "relaxed_in": "r²SCAN", "starting_structure": "a calculated one from the Open Quantum Materials Database"}, "ground_state": {"method": "r²SCAN", "program": "dft", "energy_above_hull_meV_per_atom": 48, "band_gap_eV": 0.27, "band_gap_with_spin_orbit_eV": 0.0, "magnetic_order": "none"}, "notes_on_the_results": {"notes": ["With the coupling, any gap is under 0.05 eV.", "The remaining notes are on the crystal's structure and ground state.", "Spin–orbit coupling takes the ground state's density of states at the Fermi level from 0.00 to 0.02 per eV per atom."]}, "run_times": {"this_property": ["HSE06 single point with band energies, 4 runs (8 atoms, 72 k-points): from 10 s to 22 s (both of those: bands at 5 k-points) on 16 vCPUs (Intel Xeon), summing to 62 s.", "HSE06+SOC single point with band energies (8 atoms, 72 k-points, bands at 1 k-point): 1.8 min on 16 vCPUs (Intel Xeon).", "Together these used 45 vCPU-minutes."]}}